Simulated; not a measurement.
{"formula": "SrCaMg2Sn2", "space_group": "P3m1", "property": "Seebeck coefficient against doping and temperature", "of": {"carriers": "electrons"}, "method": {"name": "Boltzmann equation at a constant relaxation time, on r²SCAN's bands with spin–orbit coupling", "program": "The DFT code and BoltzTraP2 26.3.1", "known_error": "In our tests on six undoped semimetals at 300 K, it had the wrong sign in four, and missed the measured coefficients by 9 to 177 μV/K. In later tests with the DFT code on ScAs and WSi₂, whose bands overlap by over 1 eV, it had the right signs, and missed their small coefficients by up to 7 μV/K. Our only test on a doped crystal whose bands overlap by over 0.1 eV in r²SCAN was Cu₃SbSe₄, which is really a semiconductor, and there it missed measured coefficients by up to 340 μV/K. Our checks add no k-points between the lines that a note describes, so a value can occasionally be off by several times what they show, above all where many bands cross near an edge, as in a supercell."}, "notes": ["Each mass is that of one parabolic band with as many electrons and the same conductivity or Seebeck coefficient. Those are of the electrons alone, and count the undoped crystal's own among them.", "The values without an axis are for grains of all orientations side by side.", "While one sign of carrier conducts, the coefficient depends on how the relaxation time changes with energy, and not on its length. The second set of values has scattering in proportion to the density of states, which in doped crystals missed measurements by more, nearly always falling short, and sometimes had the wrong sign. Among undoped semimetals it had the measured sign in CoSi, NbP, NbAs, TaAs and ScAs, but on r²SCAN's bands not in Fe₂VAl.", "Doping only moves the Fermi level in the static crystal's bands, which is crude at 10²¹ per cm³. Phonon drag and polarons are left out, and whether the crystal can be so doped or so heated isn't calculated."], "caution": "Some of these results are doubtful; see the notes after them.", "values": {"net_doping_per_cm3": [1e+18, 1e+19, 1e+20, 1e+21], "seebeck_coefficient_microvolt_per_K": {"300 K": [-26, -26, -28, -24], "600 K": [-42, -43, -48, -45], "900 K": [-50, -51, -60, -63]}, "seebeck_coefficient_with_scattering_by_density_of_states_microvolt_per_K": {"300 K": [-15, -15, -18, -12], "600 K": [-19, -20, -26, -21], "900 K": [-22, -23, -29, -28]}, "seebeck_coefficient_by_axis_microvolt_per_K": {"a": {"300 K": [-40, -40, -39, -24], "600 K": [-67, -67, -69, -47], "900 K": [-81, -82, -86, -67]}, "c": {"300 K": [11, 11, 8, -21], "600 K": [23, 22, 17, -32], "900 K": [33, 32, 25, -34]}}, "conductivity_over_relaxation_time_1e18_per_ohm_m_s": {"300 K": [31, 32, 35, 89], "600 K": [33, 34, 37, 89], "900 K": [37, 38, 41, 88]}, "conductivity_over_relaxation_time_by_axis_1e18_per_ohm_m_s": {"a": {"300 K": [34, 34, 40, 120], "600 K": [36, 37, 42, 120], "900 K": [41, 41, 46, 120]}, "c": {"300 K": [26, 26, 25, 31], "600 K": [28, 28, 27, 32], "900 K": [30, 30, 29, 33]}}, "undoped_seebeck_coefficient_microvolt_per_K": {"300 K": -26, "600 K": -42, "900 K": -50}, "undoped_seebeck_coefficient_with_scattering_by_density_of_states_microvolt_per_K": {"300 K": -15, "600 K": -19, "900 K": -22}, "undoped_seebeck_coefficient_by_axis_microvolt_per_K": {"a": {"300 K": -40, "600 K": -67, "900 K": -81}, "c": {"300 K": 11, "600 K": 23, "900 K": 33}}, "undoped_conductivity_over_relaxation_time_1e18_per_ohm_m_s": {"300 K": 31, "600 K": 33, "900 K": 37}, "undoped_conductivity_over_relaxation_time_by_axis_1e18_per_ohm_m_s": {"a": {"300 K": 34, "600 K": 36, "900 K": 41}, "c": {"300 K": 26, "600 K": 28, "900 K": 30}}, "undoped_carriers_of_each_sign_per_cm3": {"300 K": 1.7e+20, "600 K": 1.9e+20, "900 K": 2.2e+20}, "fermi_level_above_the_conduction_band_bottom_eV": {"300 K": [0.14, 0.14, 0.17, 0.42], "600 K": [0.13, 0.14, 0.17, 0.41], "900 K": [0.13, 0.13, 0.16, 0.4]}, "conductivity_mass_in_electron_masses": {"300 K": [0.25, 0.25, 0.26, 0.32], "600 K": [0.26, 0.26, 0.27, 0.32], "900 K": [0.28, 0.28, 0.28, 0.33]}, "seebeck_mass_in_electron_masses": {"300 K": [0.75, 0.75, 0.75, 0.82], "600 K": [0.76, 0.76, 0.77, 0.82], "900 K": [0.78, 0.78, 0.78, 0.81]}, "highest_power_factor_over_relaxation_time_1e10_W_per_m_K2_s": {"300 K": 5.0, "600 K": 18, "900 K": 35}, "doping_at_that_power_factor_per_cm3": {"300 K": 1e+21, "600 K": 1e+21, "900 K": 1e+21}, "seebeck_coefficient_at_that_power_factor_microvolt_per_K": {"300 K": -24, "600 K": -46, "900 K": -63}, "overlap_of_these_bands_eV": 0.41}, "structure": {"cell": {"a": 4.947, "c": 8.018}, "sites": [["Sr", "1a", 0, 0, 0], ["Ca", "1a", 0, 0, 0.4978], ["Mg", "1b", "1/3", "2/3", 0.3001], ["Mg", "1c", "2/3", "1/3", 0.7656], ["Sn", "1b", "1/3", "2/3", 0.7003], ["Sn", "1c", "2/3", "1/3", 0.2206]], "relaxed_in": "r²SCAN", "starting_structure": "a calculated one from the Open Quantum Materials Database"}, "ground_state": {"method": "r²SCAN", "program": "dft", "energy_above_hull_meV_per_atom": 50, "magnetic_order": "none"}, "notes_on_the_results": {"notes": ["The undoped crystal's own electrons and holes change the coefficient by 10 μV/K or more up to 10²⁰ per cm³ at 300 K, up to 10²⁰ at 600 K and up to 10²⁰ at 900 K, and the second set's often at heavier doping and lower temperature too. Those values hang on the overlap, and on giving electrons and holes the same relaxation time. r²SCAN can close a real gap. HSE06 gives these bands no gap.", "The bands have an overlap of 0.41 eV, against an overlap of 0.32 eV without spin–orbit coupling. A narrow gap or an overlap can change much with the method, and these results with it.", "Within 0.3 eV of their bottom, the conduction bands have minima at M (3 valleys). Valleys with a barrier of under 15 meV between them count as one. Where two bands cross, the interpolation can make the crossing look like a valley.", "The sums count the calculated bands' states within 1.2 eV of the band edges, with BoltzTraP2's limit on the Fermi function's argument (fd._FD_XMAX) set to 60. For the second set, our script finds the mean squared velocity at each energy in bins of 0.005 meV, on up to eight randomly shifted k-meshes.", "BoltzTraP2 interpolated the bands from 2,217 k-points that symmetry leaves distinct, and misses further points near the edges by about 1 meV. The crystal's lattice planes lie up to 8.0 Å apart, so each k-point near a band edge was put on a line of 16 across the zone, at right angles to those planes. As a check, the sums were repeated with lines of half as many, and with a Fourier series that is smoother from one line to the next, and on a coarser mesh of the interpolated bands, each time with other random shifts. That changes the given tables of Seebeck coefficients and conductivities by 2% or less, with a coefficient's size taken as at least 86 μV/K and at most 500.", "If the real crystal has a gap, even HSE06 may leave it too narrow or closed, since the structure was relaxed without one, which can move the bonds that set it.", "The undoped values hang on the overlap, and the coefficient above all on the assumption that electrons and holes have the same relaxation time.", "The highest power factor is sought among the dopings of 10¹⁷ to 10²¹ per cm³ that give the coefficient the carriers' own sign, and leave the Fermi level within 0.5 eV of the overlap. At 300 and 900 K it is still rising at one of those limits. At 300, 600 and 900 K its coefficient is under 100 μV/K in size, so the carriers' own conduction of heat would leave a poor thermoelectric."]}, "run_times": {"this_property": ["r²SCAN+SOC single point with band energies, 4 runs (6 atoms, 375 k-points): from 27 s (bands at 38 k-points) to 76 s (bands at 258 k-points) on 16 vCPUs, summing to 2.9 min.", "r²SCAN+SOC single point with band energies, 7 runs (6 atoms, 375 k-points): from 1.8 min (bands at 222 k-points) to 6.3 min (bands at 223 k-points) on 4 vCPUs (Intel Xeon), summing to 28 min.", "BoltzTraP2, band interpolation and Boltzmann transport, 4 runs (6 atoms, 14 bands): from 42 s to 2.7 min (both of those: 2,217 irreducible k-points) on 4 vCPUs, summing to 6.5 min.", "BoltzTraP2, band interpolation and search for valleys (6 atoms, 14 bands, 665 irreducible k-points): 31 s on 4 vCPUs (AMD EPYC).", "Together these used 3.1 vCPU-hours."]}}